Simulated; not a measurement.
{"material": "amorphous Co₆₁Fe₂₃P₁₆", "nominal_atomic_percent": {"Co": 61.0, "Fe": 23.0, "P": 16.0}, "how_its_cells_were_made": "The learned potential PET-OMat-S 1.0 cooled 4 melts of about 100 atoms (starting temperature 1600 to 1800 K) at 18 to 20 K/ps, with its pressure corrected to DFT's, to 45% of their starting temperature, and then to 300 K in a few ps. VASP, in r²SCAN at one k-point, with collinear spin from a ferromagnetic start, then relaxed each glass's atoms and volume at 0 K. So fast a quench leaves more disorder than a real glass has, and the composition may really crystallise or unmix.", "cell": "Number 3 of 4. One cell's values scatter about the glass's.", "atoms_in_the_cell": {"Co": 60, "Fe": 23, "P": 16}, "structure": {"method": "A learned potential's quench, relaxed in r²SCAN by VASP.", "cubic_cell_side_angstrom": 10.343, "positions_angstrom": {"Co": [[0.28, 4.9, 3.76], [6.89, 4.49, 6.82], [10.25, 7.82, 9.54], [3.21, 3.44, 1.59], [0.4, 0.05, 10.17], [4.94, 9.64, 8.89], [4.26, 1.69, 7.87], [4.92, 4.1, 8.24], [4.19, 7.25, 9.1], [3.9, 5.21, 10.33], [9.27, 2.77, 3.08], [3.8, 1.15, 0.16], [9.13, 6.61, 4.23], [5.49, 3.31, 0.4], [0.61, 3.63, 7.77], [9.43, 5.19, 6.23], [1.93, 7.83, 7.57], [7.99, 7.1, 0.59], [2.82, 5.13, 3.96], [0.25, 3.99, 1.49], [8.0, 4.38, 4.6], [7.39, 6.54, 5.8], [1.59, 4.6, 5.92], [2.21, 9.38, 3.35], [8.88, 10.02, 6.88], [0.76, 9.41, 5.78], [4.95, 10.23, 6.34], [8.21, 2.49, 6.44], [5.54, 7.16, 1.03], [3.44, 6.42, 5.81], [6.85, 8.63, 7.15], [5.4, 6.25, 7.16], [7.99, 8.65, 4.83], [0.44, 5.96, 7.93], [0.4, 0.56, 2.56], [6.76, 0.68, 7.81], [2.63, 10.31, 7.33], [8.37, 9.09, 9.05], [5.75, 2.43, 6.16], [1.93, 1.7, 8.92], [2.01, 5.66, 1.75], [9.44, 0.7, 4.76], [8.05, 0.27, 2.74], [6.61, 9.47, 0.64], [1.59, 4.25, 9.88], [2.87, 5.45, 7.94], [0.29, 1.26, 7.07], [8.08, 0.93, 10.2], [7.1, 0.26, 5.48], [1.84, 6.59, 9.76], [4.13, 9.29, 1.44], [3.03, 8.71, 5.46], [6.83, 2.84, 8.73], [3.36, 1.36, 5.25], [8.55, 5.05, 2.32], [1.5, 2.07, 0.91], [4.62, 5.21, 2.37], [1.45, 8.31, 1.21], [3.34, 1.24, 2.68], [6.52, 3.5, 2.88]], "Fe": [[3.85, 3.87, 6.14], [6.72, 6.49, 3.32], [1.04, 6.82, 5.44], [5.58, 1.18, 4.03], [5.83, 1.26, 1.76], [4.31, 3.19, 3.76], [10.17, 8.79, 3.63], [4.07, 7.36, 3.28], [5.54, 7.96, 5.19], [10.1, 2.57, 9.68], [9.5, 7.8, 6.69], [9.24, 9.22, 1.05], [7.99, 3.46, 0.53], [10.13, 6.72, 1.77], [5.42, 5.2, 4.83], [6.14, 9.06, 2.96], [6.46, 5.43, 9.42], [8.69, 4.18, 8.36], [9.66, 5.41, 10.13], [2.6, 9.23, 9.49], [10.26, 2.97, 5.3], [8.12, 6.63, 8.24], [1.68, 2.97, 3.45]], "P": [[3.46, 3.13, 9.59], [1.63, 7.21, 3.33], [2.24, 2.37, 6.83], [8.79, 1.51, 8.26], [6.4, 7.89, 9.38], [2.16, 0.02, 1.22], [8.18, 8.05, 2.63], [4.19, 8.3, 7.23], [0.52, 9.56, 8.1], [4.27, 9.76, 3.96], [5.88, 1.05, 9.84], [6.55, 5.17, 1.31], [9.49, 1.66, 1.26], [7.6, 2.15, 4.33], [3.41, 7.23, 0.86], [1.31, 0.85, 4.54]]}}, "density": {"method": "The volume that VASP's r²SCAN gave after the learned potential's quench.", "known_error": "Against 31 measured amorphous metals it was 3% high on average, and its root-mean-square error in a change was 9%.", "g_per_cm3": 7.98}}